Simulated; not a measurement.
{"material": "amorphous Zn₀.₇Be₀.₃O₀.₆₁N₀.₂₆ on Ge", "family": "amorphous insulators on silicon, germanium and other cubic channels", "design": {"channel": "Ge", "host": "Zn", "guest": "Be", "share": 0.3, "nitrogen": 0.3}, "what": "one periodic stack of amorphous Zn₀.₇Be₀.₃O₀.₆₁N₀.₂₆ and Ge(001), with two interfaces", "formula": "Be30Zn70Ge88N30O71", "method": "A stack is periodic, with two abrupt interfaces on Ge(001), and has no native oxide, interlayer, hydrogen or fixed charge. The insulator has just enough extra anions to take the electrons of the faces' cut bonds. The insulator was melted and quenched between the faces by the learned potential PET-MAD, with every mass set to 25 u, under restraints that keep the channel whole, its back bonds free of anions, the anions apart and the film unpolarised. Then r²SCAN relaxed it for up to about eight steps at one k-point, with the channel's inner planes held, and lined up the two sides by the potentials at their atoms. The insulator's edges are medians over 6 cells of the glass alone, which PET-MAD quenched and r²SCAN relaxed. They are from PBE0 with 1/ε∞ of exact exchange, in one snapshot of PET-MAD's zero-point and 300 K vibrations. The channel's edges are HSE06's at r²SCAN's lattice, with the valence edge raised as spin–orbit coupling raises r²SCAN's. The code is our DFT code, but for the channel's lattice and spin–orbit shift and the glass's ε∞, which are VASP's.", "check_against_measurements": {"summary": "This method failed its check, against internal photoemission from one group on 12 channels and photoemission from seven groups on silicon. Between channels, a change in the insulator's conduction edge over the channel's valence edge was 0.68 eV off (root mean square), where 0.5 was allowed and predicting no change gives 0.70. A change of insulator was 0.69 eV off for electrons, against 0.64, and 0.87 for holes, against 0.92. Without silica, both were about twice as far off as predicting no change. Against internal photoemission, the conduction edges of insulators other than silica lay 0.5 eV too low on silicon, on average, and 0.5 eV too high on germanium. Barriers for holes were 0.7 eV too high on average, and Al₂O₃'s and HfO₂'s on silicon 0.9 to 2.3 eV too high. Nine of the alloy channels weren't compared, SiGe among them. The channel's gap, which the barrier for electrons subtracts, is unchecked, as are the density, the permittivity and the bonds.", "properties": {}}, "caveats": ["The potential feels no long-range field, and it sets where the ions near the interface end up, and so the interface's dipole. Melting eight pairs again in r²SCAN moved their mean barriers by up to 0.7 eV, and the standard errors leave that out.", "A stack has a gap if r²SCAN gives it over 0.3 eV at its one k-point. The others are averaged in, and the mean is unsound if they are the majority.", "By our own rule, a cell is partly crystallised if its cations' strongest Bragg peak is over half a perfect crystal's. Glassy ones have 0.15 to 0.4 of it, and some lie between.", "The hybrid's gaps of these glasses can miss those of real films by about 2 eV either way. Silica's is 9.9 eV against a measured 8.9 (Afanas'ev and Stesmans, 2000)."], "this_stack": {"electron_barrier_ev": 0.732, "hole_barrier_ev": 1.503, "r2scan_gap_at_one_k_point_ev": 0.733}, "mean_of_all_stacks": {"electron_barrier_ev": null, "hole_barrier_ev": null, "percent_with_a_gap": 40.0}, "partly_crystallised": false, "strongest_bragg_peak_of_the_cations": 0.119, "mean_atom_of_the_channel_faces": {"bonds_to_insulator_anions": 2.0, "bonds_to_insulator_cations": 0.062, "bonds_along_the_face": 0.0, "share_with_under_four_bonds": 0.0}, "largest_force_left_ev_angstrom": 0.06, "quench_ps": 15.6, "structure_from_learned_potential": {"lattice_angstrom": [[11.361, 0.0, 0.0], [0.0, 11.361, 0.0], [0.0, 0.0, 35.399]], "sites_fractional": [["Ge", 0.0044, 0.0237, 0.4087], ["Ge", 0.2269, 0.2147, 0.3991], ["Ge", 0.0193, 0.5035, 0.402], ["Ge", 0.2267, 0.7239, 0.3981], ["Ge", 0.505, 0.0166, 0.3993], ["Ge", 0.7097, 0.2292, 0.4047], ["Ge", 0.5004, 0.5381, 0.404], ["Ge", 0.7286, 0.7216, 0.4083], ["Ge", 0.1292, 0.3698, 0.3611], ["Ge", 0.3663, 0.1155, 0.3573], ["Ge", 0.1113, 0.8778, 0.3651], ["Ge", 0.3699, 0.6279, 0.3571], ["Ge", 0.6074, 0.3794, 0.366], ["Ge", 0.8651, 0.1255, 0.3655], ["Ge", 0.6281, 0.8693, 0.3656], ["Ge", 0.8712, 0.6193, 0.3651], ["Ge", 0.9949, 0.2478, 0.323], ["Ge", 0.2406, 0.9888, 0.3208], ["Ge", 0.9935, 0.7486, 0.3234], ["Ge", 0.2493, 0.4957, 0.32], ["Ge", 0.495, 0.2507, 0.322], ["Ge", 0.748, 0.9973, 0.3234], ["Ge", 0.5018, 0.7543, 0.3215], ["Ge", 0.7449, 0.4949, 0.324], ["Ge", 0.125, 0.125, 0.2808], ["Ge", 0.375, 0.375, 0.2808], ["Ge", 0.125, 0.625, 0.2808], ["Ge", 0.375, 0.875, 0.2808], ["Ge", 0.625, 0.125, 0.2808], ["Ge", 0.875, 0.375, 0.2808], ["Ge", 0.625, 0.625, 0.2808], ["Ge", 0.875, 0.875, 0.2808], ["Ge", 0.0, 0.0, 0.2407], ["Ge", 0.25, 0.25, 0.2407], ["Ge", 0.0, 0.5, 0.2407], ["Ge", 0.25, 0.75, 0.2407], ["Ge", 0.5, 0.0, 0.2407], ["Ge", 0.75, 0.25, 0.2407], ["Ge", 0.5, 0.5, 0.2407], ["Ge", 0.75, 0.75, 0.2407], ["Ge", 0.125, 0.375, 0.2006], ["Ge", 0.375, 0.125, 0.2006], ["Ge", 0.125, 0.875, 0.2006], ["Ge", 0.375, 0.625, 0.2006], ["Ge", 0.625, 0.375, 0.2006], ["Ge", 0.875, 0.125, 0.2006], ["Ge", 0.625, 0.875, 0.2006], ["Ge", 0.875, 0.625, 0.2006], ["Ge", 0.0, 0.25, 0.1605], ["Ge", 0.25, 0.0, 0.1605], ["Ge", 0.0, 0.75, 0.1605], ["Ge", 0.25, 0.5, 0.1605], ["Ge", 0.5, 0.25, 0.1605], ["Ge", 0.75, 0.0, 0.1605], ["Ge", 0.5, 0.75, 0.1605], ["Ge", 0.75, 0.5, 0.1605], ["Ge", 0.125, 0.125, 0.1204], ["Ge", 0.375, 0.375, 0.1204], ["Ge", 0.125, 0.625, 0.1204], ["Ge", 0.375, 0.875, 0.1204], ["Ge", 0.625, 0.125, 0.1204], ["Ge", 0.875, 0.375, 0.1204], ["Ge", 0.625, 0.625, 0.1204], ["Ge", 0.875, 0.875, 0.1204], ["Ge", 0.9992, 0.0006, 0.0801], ["Ge", 0.2515, 0.2554, 0.0797], ["Ge", 0.0059, 0.4967, 0.0779], ["Ge", 0.2512, 0.7544, 0.0814], ["Ge", 0.5031, 0.9975, 0.0809], ["Ge", 0.7471, 0.2559, 0.08], ["Ge", 0.5001, 0.4988, 0.0796], ["Ge", 0.7591, 0.7461, 0.0789], ["Ge", 0.1403, 0.3836, 0.0355], ["Ge", 0.3885, 0.1348, 0.0433], ["Ge", 0.1332, 0.8815, 0.041], ["Ge", 0.3863, 0.6408, 0.0428], ["Ge", 0.6202, 0.3725, 0.0373], ["Ge", 0.8809, 0.1382, 0.0424], ["Ge", 0.6408, 0.8843, 0.042], ["Ge", 0.884, 0.6193, 0.0361], ["Ge", 0.0156, 0.2432, 0.9997], ["Ge", 0.2416, 0.0368, 0.0059], ["Ge", 0.0427, 0.7289, 0.0013], ["Ge", 0.271, 0.5287, 0.9989], ["Ge", 0.5229, 0.2228, 0.9956], ["Ge", 0.7529, 0.0216, 0.0028], ["Ge", 0.535, 0.7449, 0.0041], ["Ge", 0.7269, 0.5152, 0.9984], ["Zn", 0.155, 0.6919, 0.9258], ["Zn", 0.503, 0.2399, 0.6417], ["Be", 0.6454, 0.814, 0.7765], ["N", 0.6861, 0.4667, 0.5736], ["Zn", 0.597, 0.3287, 0.74], ["Zn", 0.4787, 0.2451, 0.5441], ["Zn", 0.8883, 0.1231, 0.9301], ["Zn", 0.1006, 0.0475, 0.4808], ["O", 0.6702, 0.963, 0.6825], ["N", 0.201, 0.4255, 0.5053], ["Zn", 0.7881, 0.6068, 0.5409], ["Zn", 0.8117, 0.4775, 0.7346], ["O", 0.6984, 0.0924, 0.4974], ["Zn", 0.2859, 0.9953, 0.5372], ["N", 0.3015, 0.0138, 0.9583], ["N", 0.1281, 0.577, 0.7937], ["O", 0.6681, 0.7393, 0.7142], ["O", 0.9432, 0.5476, 0.5499], ["O", 0.5846, 0.5942, 0.8985], ["O", 0.6456, 0.1536, 0.7305], ["Zn", 0.11, 0.2807, 0.9199], ["Be", 0.889, 0.8324, 0.5534], ["Be", 0.0367, 0.6734, 0.5446], ["N", 0.6102, 0.6286, 0.4271], ["N", 0.3749, 0.66, 0.6792], ["O", 0.3996, 0.3586, 0.666], ["Zn", 0.3291, 0.8614, 0.9419], ["Zn", 0.846, 0.4509, 0.5906], ["O", 0.5759, 0.7368, 0.6007], ["O", 0.0688, 0.605, 0.8883], ["O", 0.8742, 0.8255, 0.905], ["O", 0.1659, 0.3347, 0.8076], ["O", 0.8839, 0.9627, 0.5397], ["Zn", 0.5657, 0.571, 0.7778], ["O", 0.3278, 0.2604, 0.4368], ["O", 0.6185, 0.3048, 0.5153], ["O", 0.2349, 0.9418, 0.485], ["Zn", 0.3388, 0.106, 0.8629], ["Be", 0.3797, 0.4157, 0.758], ["O", 0.1784, 0.1599, 0.8843], ["O", 0.6276, 0.8443, 0.8692], ["Zn", 0.4851, 0.7193, 0.6439], ["Zn", 0.3601, 0.3612, 0.9325], ["O", 0.1294, 0.6092, 0.4176], ["Zn", 0.1831, 0.2192, 0.7667], ["Be", 0.0511, 0.8316, 0.6943], ["Zn", 0.7501, 0.9985, 0.5769], ["Zn", 0.2145, 0.9327, 0.7936], ["Be", 0.3233, 0.9015, 0.4533], ["Zn", 0.9056, 0.6712, 0.8896], ["N", 0.3716, 0.5591, 0.5852], ["Zn", 0.1545, 0.2957, 0.5378], ["Be", 0.9361, 0.8888, 0.9404], ["O", 0.5538, 0.7367, 0.7983], ["O", 0.64, 0.1169, 0.982], ["Zn", 0.8181, 0.4368, 0.4627], ["Zn", 0.5375, 0.8822, 0.9132], ["Be", 0.0423, 0.5168, 0.577], ["Zn", 0.0116, 0.9212, 0.8704], ["N", 0.4726, 0.0357, 0.9019], ["Zn", 0.9458, 0.7917, 0.4685], ["O", 0.1283, 0.1349, 0.9876], ["O", 0.4948, 0.3279, 0.5888], ["O", 0.1321, 0.8415, 0.8433], ["Be", 0.2543, 0.6393, 0.5924], ["O", 0.344, 0.6636, 0.5041], ["O", 0.1596, 0.9133, 0.6869], ["O", 0.8778, 0.62, 0.7559], ["Be", 0.676, 0.6069, 0.705], ["O", 0.772, 0.7641, 0.5537], ["N", 0.3081, 0.7379, 0.9074], ["Zn", 0.7672, 0.1262, 0.8433], ["Be", 0.0817, 0.4478, 0.8013], ["O", 0.1821, 0.4273, 0.6586], ["N", 0.4407, 0.2871, 0.7645], ["O", 0.608, 0.9326, 0.5611], ["O", 0.0601, 0.1924, 0.5074], ["Zn", 0.9924, 0.0414, 0.5799], ["Zn", 0.3536, 0.4137, 0.6132], ["O", 0.5984, 0.127, 0.4202], ["N", 0.9649, 0.2677, 0.9513], ["O", 0.0129, 0.3782, 0.8813], ["O", 0.4893, 0.7931, 0.9583], ["N", 0.3057, 0.7654, 0.4405], ["Zn", 0.8398, 0.7752, 0.7305], ["O", 0.2141, 0.4148, 0.9123], ["O", 0.8601, 0.1389, 0.6938], ["N", 0.6357, 0.091, 0.8115], ["O", 0.6372, 0.6386, 0.9881], ["Zn", 0.432, 0.8555, 0.7923], ["Zn", 0.8843, 0.3942, 0.923], ["O", 0.7118, 0.5744, 0.8133], ["N", 0.7571, 0.1061, 0.8975], ["O", 0.9483, 0.4265, 0.8041], ["O", 0.9998, 0.7796, 0.5703], ["Be", 0.6424, 0.8722, 0.7129], ["Zn", 0.621, 0.6799, 0.8501], ["N", 0.9795, 0.4342, 0.4482], ["N", 0.0471, 0.6955, 0.4983], ["O", 0.0118, 0.9962, 0.9191], ["Be", 0.4243, 0.744, 0.5282], ["Zn", 0.4478, 0.5081, 0.6963], ["Zn", 0.2953, 0.5238, 0.5371], ["Zn", 0.3958, 0.1943, 0.7218], ["N", 0.0722, 0.6825, 0.6957], ["Be", 0.8564, 0.8242, 0.8187], ["N", 0.6732, 0.2879, 0.6359], ["O", 0.0026, 0.4281, 0.6079], ["Zn", 0.1934, 0.7647, 0.4866], ["N", 0.1588, 0.0176, 0.5768], ["Zn", 0.4376, 0.6326, 0.923], ["Be", 0.7839, 0.1813, 0.7285], ["Be", 0.2681, 0.3632, 0.6898], ["O", 0.8891, 0.9443, 0.833], ["O", 0.9276, 0.1793, 0.8262], ["N", 0.294, 0.7895, 0.7689], ["Zn", 0.2849, 0.6276, 0.7864], ["Zn", 0.5582, 0.0305, 0.5194], ["Zn", 0.154, 0.0509, 0.7162], ["Zn", 0.3357, 0.3642, 0.8212], ["Be", 0.6005, 0.0667, 0.7], ["O", 0.7761, 0.7952, 0.7853], ["O", 0.4012, 0.1159, 0.6206], ["O", 0.0257, 0.7891, 0.956], ["Zn", 0.0389, 0.2766, 0.46], ["N", 0.7902, 0.5472, 0.682], ["Zn", 0.2743, 0.8367, 0.6577], ["N", 0.4099, 0.1126, 0.5216], ["Be", 0.4299, 0.0295, 0.6519], ["N", 0.5972, 0.5026, 0.7275], ["O", 0.781, 0.7577, 0.455], ["O", 0.4266, 0.8972, 0.644], ["N", 0.922, 0.8932, 0.7028], ["O", 0.7227, 0.5128, 0.4993], ["Zn", 0.8357, 0.9446, 0.6576], ["Be", 0.8132, 0.6578, 0.7945], ["N", 0.1073, 0.1433, 0.4268], ["O", 0.377, 0.5114, 0.9618], ["Zn", 0.1633, 0.0541, 0.9282], ["Be", 0.3624, 0.65, 0.4613], ["Zn", 0.3421, 0.7402, 0.723], ["Be", 0.6828, 0.2225, 0.4873], ["Be", 0.6751, 0.0506, 0.7674], ["O", 0.6098, 0.9253, 0.7534], ["Zn", 0.0691, 0.2476, 0.8474], ["O", 0.8438, 0.9682, 0.9667], ["N", 0.9636, 0.9618, 0.4555], ["N", 0.4567, 0.2319, 0.9486], ["Be", 0.6948, 0.5346, 0.9141], ["O", 0.4713, 0.0883, 0.6888], ["Zn", 0.9376, 0.6117, 0.6769], ["Be", 0.6689, 0.4218, 0.5283], ["Zn", 0.0744, 0.5326, 0.4855], ["Zn", 0.8402, 0.0137, 0.4885], ["Be", 0.123, 0.3777, 0.6228], ["Zn", 0.964, 0.0413, 0.7912], ["Zn", 0.8456, 0.4943, 0.8385], ["Zn", 0.2973, 0.837, 0.8639], ["O", 0.4003, 0.5032, 0.7933], ["O", 0.8128, 0.5238, 0.8904], ["O", 0.5603, 0.7153, 0.5269], ["Zn", 0.2049, 0.5974, 0.6714], ["Zn", 0.7629, 0.9374, 0.8861], ["O", 0.419, 0.9904, 0.4414], ["O", 0.146, 0.5962, 0.5679], ["Zn", 0.7957, 0.174, 0.6432], ["O", 0.2277, 0.2208, 0.7116], ["Zn", 0.5345, 0.9937, 0.8444], ["Zn", 0.8771, 0.2831, 0.7892], ["Zn", 0.301, 0.4032, 0.464], ["O", 0.9007, 0.699, 0.8318], ["O", 0.1544, 0.6261, 0.9811], ["Zn", 0.5407, 0.5783, 0.5788], ["Be", 0.6369, 0.7875, 0.5593], ["Zn", 0.5166, 0.2058, 0.806], ["Be", 0.406, 0.0955, 0.9373], ["O", 0.4009, 0.5262, 0.4448], ["O", 0.4149, 0.2525, 0.8496], ["Zn", 0.3812, 0.139, 0.4699], ["Zn", 0.0793, 0.6834, 0.8319], ["Zn", 0.7268, 0.4155, 0.6615], ["Be", 0.107, 0.4734, 0.8916], ["Be", 0.878, 0.0233, 0.7179], ["O", 0.7911, 0.315, 0.7462], ["O", 0.3011, 0.4489, 0.725], ["N", 0.3587, 0.9581, 0.8313], ["N", 0.122, 0.0587, 0.7706], ["O", 0.8238, 0.0618, 0.7574], ["O", 0.1991, 0.3026, 0.5935], ["O", 0.3679, 0.8452, 0.5504], ["Be", 0.6252, 0.3576, 0.5974], ["Zn", 0.4663, 0.8904, 0.591], ["O", 0.7474, 0.2805, 0.4519], ["Zn", 0.0606, 0.6278, 0.7476], ["O", 0.2171, 0.7379, 0.6191], ["Zn", 0.6041, 0.1412, 0.9162], ["Zn", 0.2486, 0.1363, 0.6011], ["Zn", 0.6354, 0.6624, 0.4805], ["O", 0.7388, 0.4642, 0.9511], ["Zn", 0.1391, 0.854, 0.5886], ["N", 0.8571, 0.0454, 0.6142]]}, "structure_after_r2scan": {"lattice_angstrom": [[11.361, 0.0, 0.0], [0.0, 11.361, 0.0], [0.0, 0.0, 35.399]], "sites_fractional": [["Ge", 0.0035, 0.0235, 0.4072], ["Ge", 0.2261, 0.2148, 0.397], ["Ge", 0.0183, 0.504, 0.3997], ["Ge", 0.2267, 0.7252, 0.3963], ["Ge", 0.504, 0.0161, 0.3965], ["Ge", 0.7097, 0.2291, 0.4024], ["Ge", 0.4993, 0.5373, 0.4017], ["Ge", 0.7287, 0.7192, 0.4058], ["Ge", 0.129, 0.3704, 0.3599], ["Ge", 0.3657, 0.1161, 0.3557], ["Ge", 0.1114, 0.8793, 0.3646], ["Ge", 0.3688, 0.6289, 0.3559], ["Ge", 0.6069, 0.3792, 0.365], ["Ge", 0.8649, 0.1247, 0.3645], ["Ge", 0.6289, 0.8689, 0.3648], ["Ge", 0.8714, 0.6193, 0.3634], ["Ge", 0.9949, 0.2471, 0.3221], ["Ge", 0.2401, 0.9885, 0.3197], ["Ge", 0.9947, 0.7492, 0.3224], ["Ge", 0.2493, 0.4957, 0.3191], ["Ge", 0.4956, 0.2507, 0.3209], ["Ge", 0.7478, 0.9974, 0.3222], ["Ge", 0.5021, 0.7543, 0.3205], ["Ge", 0.7442, 0.495, 0.3228], ["Ge", 0.125, 0.125, 0.2808], ["Ge", 0.375, 0.375, 0.2808], ["Ge", 0.125, 0.625, 0.2808], ["Ge", 0.375, 0.875, 0.2808], ["Ge", 0.625, 0.125, 0.2808], ["Ge", 0.875, 0.375, 0.2808], ["Ge", 0.625, 0.625, 0.2808], ["Ge", 0.875, 0.875, 0.2808], ["Ge", 0.0, 0.0, 0.2407], ["Ge", 0.25, 0.25, 0.2407], ["Ge", 0.0, 0.5, 0.2407], ["Ge", 0.25, 0.75, 0.2407], ["Ge", 0.5, 0.0, 0.2407], ["Ge", 0.75, 0.25, 0.2407], ["Ge", 0.5, 0.5, 0.2407], ["Ge", 0.75, 0.75, 0.2407], ["Ge", 0.125, 0.375, 0.2006], ["Ge", 0.375, 0.125, 0.2006], ["Ge", 0.125, 0.875, 0.2006], ["Ge", 0.375, 0.625, 0.2006], ["Ge", 0.625, 0.375, 0.2006], ["Ge", 0.875, 0.125, 0.2006], ["Ge", 0.625, 0.875, 0.2006], ["Ge", 0.875, 0.625, 0.2006], ["Ge", 0.0, 0.25, 0.1605], ["Ge", 0.25, 0.0, 0.1605], ["Ge", 0.0, 0.75, 0.1605], ["Ge", 0.25, 0.5, 0.1605], ["Ge", 0.5, 0.25, 0.1605], ["Ge", 0.75, 0.0, 0.1605], ["Ge", 0.5, 0.75, 0.1605], ["Ge", 0.75, 0.5, 0.1605], ["Ge", 0.125, 0.125, 0.1204], ["Ge", 0.375, 0.375, 0.1204], ["Ge", 0.125, 0.625, 0.1204], ["Ge", 0.375, 0.875, 0.1204], ["Ge", 0.625, 0.125, 0.1204], ["Ge", 0.875, 0.375, 0.1204], ["Ge", 0.625, 0.625, 0.1204], ["Ge", 0.875, 0.875, 0.1204], ["Ge", 0.9997, 0.9992, 0.0802], ["Ge", 0.2523, 0.2537, 0.0794], ["Ge", 0.0054, 0.4965, 0.0778], ["Ge", 0.2519, 0.7528, 0.0814], ["Ge", 0.5029, 0.9968, 0.0809], ["Ge", 0.7478, 0.2538, 0.08], ["Ge", 0.5008, 0.4968, 0.0798], ["Ge", 0.7587, 0.7452, 0.0788], ["Ge", 0.1371, 0.379, 0.0349], ["Ge", 0.3855, 0.1298, 0.0422], ["Ge", 0.1322, 0.878, 0.0405], ["Ge", 0.384, 0.6355, 0.0425], ["Ge", 0.6183, 0.3684, 0.0368], ["Ge", 0.8789, 0.1332, 0.0419], ["Ge", 0.6372, 0.8803, 0.0412], ["Ge", 0.8824, 0.6181, 0.0351], ["Ge", 0.013, 0.2374, 0.9989], ["Ge", 0.2389, 0.0311, 0.0047], ["Ge", 0.0411, 0.7276, 0.0001], ["Ge", 0.2662, 0.5258, 0.9984], ["Ge", 0.5196, 0.218, 0.9946], ["Ge", 0.7499, 0.0175, 0.0022], ["Ge", 0.5303, 0.7401, 0.0034], ["Ge", 0.723, 0.5133, 0.9983], ["Zn", 0.1514, 0.6875, 0.924], ["Zn", 0.4975, 0.2302, 0.6393], ["Be", 0.6345, 0.7854, 0.7707], ["N", 0.6805, 0.46, 0.5702], ["Zn", 0.5843, 0.3148, 0.7399], ["Zn", 0.4724, 0.2421, 0.5416], ["Zn", 0.8811, 0.1191, 0.9289], ["Zn", 0.0951, 0.0453, 0.4804], ["O", 0.6582, 0.948, 0.6831], ["N", 0.1969, 0.4192, 0.5029], ["Zn", 0.7801, 0.6006, 0.5415], ["Zn", 0.795, 0.4673, 0.7343], ["O", 0.6915, 0.089, 0.4937], ["Zn", 0.2822, 0.9943, 0.5338], ["N", 0.2954, 0.0078, 0.9568], ["N", 0.1227, 0.5685, 0.7938], ["O", 0.6514, 0.7299, 0.7224], ["O", 0.9369, 0.543, 0.5475], ["O", 0.5779, 0.585, 0.8975], ["O", 0.6343, 0.1418, 0.7293], ["Zn", 0.1069, 0.2751, 0.9185], ["Be", 0.881, 0.8283, 0.5513], ["Be", 0.0304, 0.6678, 0.5427], ["N", 0.6127, 0.6241, 0.4241], ["N", 0.3626, 0.6442, 0.677], ["O", 0.39, 0.3439, 0.6643], ["Zn", 0.3221, 0.8551, 0.9396], ["Zn", 0.8386, 0.4361, 0.5885], ["O", 0.5647, 0.7287, 0.5974], ["O", 0.0605, 0.5975, 0.8883], ["O", 0.8673, 0.8173, 0.9043], ["O", 0.1572, 0.3244, 0.8065], ["O", 0.8749, 0.9589, 0.538], ["Zn", 0.5512, 0.5537, 0.779], ["O", 0.3284, 0.2601, 0.4339], ["O", 0.6116, 0.3022, 0.5116], ["O", 0.2306, 0.9409, 0.4813], ["Zn", 0.3319, 0.0979, 0.8618], ["Be", 0.3613, 0.4042, 0.7574], ["O", 0.1718, 0.1509, 0.8832], ["O", 0.6215, 0.8368, 0.8684], ["Zn", 0.4572, 0.7006, 0.6367], ["Zn", 0.3557, 0.3526, 0.9308], ["O", 0.1282, 0.6104, 0.414], ["Zn", 0.1774, 0.2088, 0.7656], ["Be", 0.0411, 0.82, 0.6936], ["Zn", 0.7419, 0.9886, 0.5767], ["Zn", 0.21, 0.9256, 0.7921], ["Be", 0.3212, 0.8998, 0.4507], ["Zn", 0.8955, 0.6621, 0.889], ["N", 0.3651, 0.5521, 0.5848], ["Zn", 0.1504, 0.2891, 0.5359], ["Be", 0.9296, 0.8835, 0.9389], ["O", 0.5421, 0.7196, 0.7972], ["O", 0.6375, 0.1136, 0.9816], ["Zn", 0.8169, 0.4369, 0.4607], ["Zn", 0.5337, 0.8736, 0.9129], ["Be", 0.034, 0.5097, 0.575], ["Zn", 0.0064, 0.9112, 0.869], ["N", 0.4675, 0.0271, 0.9007], ["Zn", 0.9449, 0.7911, 0.4674], ["O", 0.1232, 0.1273, 0.987], ["O", 0.489, 0.3219, 0.5869], ["O", 0.1273, 0.8335, 0.8415], ["Be", 0.2458, 0.6331, 0.591], ["O", 0.3386, 0.6563, 0.5023], ["O", 0.1458, 0.9041, 0.6841], ["O", 0.8676, 0.6077, 0.7557], ["Be", 0.6593, 0.5997, 0.7076], ["O", 0.7638, 0.7601, 0.5517], ["N", 0.3047, 0.7312, 0.9047], ["Zn", 0.7569, 0.1237, 0.8421], ["Be", 0.0744, 0.438, 0.8008], ["O", 0.1695, 0.4099, 0.6578], ["N", 0.4244, 0.2753, 0.7627], ["O", 0.6003, 0.927, 0.5593], ["O", 0.0526, 0.1921, 0.5044], ["Zn", 0.9842, 0.0337, 0.5787], ["Zn", 0.3454, 0.404, 0.6118], ["O", 0.5955, 0.129, 0.4163], ["N", 0.9628, 0.2617, 0.9502], ["O", 0.0075, 0.3707, 0.8801], ["O", 0.4813, 0.7861, 0.9579], ["N", 0.3071, 0.7625, 0.4387], ["Zn", 0.8342, 0.7659, 0.7324], ["O", 0.2135, 0.4073, 0.9079], ["O", 0.849, 0.1251, 0.6933], ["N", 0.6252, 0.0871, 0.8105], ["O", 0.6313, 0.634, 0.9868], ["Zn", 0.4362, 0.8579, 0.7881], ["Zn", 0.88, 0.3876, 0.9226], ["O", 0.7035, 0.5594, 0.8126], ["N", 0.7496, 0.102, 0.896], ["O", 0.9406, 0.4171, 0.8021], ["O", 0.9929, 0.7756, 0.5676], ["Be", 0.6266, 0.8623, 0.7141], ["Zn", 0.6112, 0.6721, 0.8486], ["N", 0.9774, 0.4332, 0.4452], ["N", 0.0456, 0.6923, 0.4964], ["O", 0.0032, 0.9904, 0.9171], ["Be", 0.42, 0.7396, 0.5251], ["Zn", 0.4378, 0.493, 0.6955], ["Zn", 0.289, 0.5173, 0.5359], ["Zn", 0.3855, 0.184, 0.7191], ["N", 0.0633, 0.6703, 0.6957], ["Be", 0.8452, 0.8122, 0.8186], ["N", 0.6691, 0.284, 0.6333], ["O", 0.9959, 0.4164, 0.6047], ["Zn", 0.192, 0.7632, 0.4854], ["N", 0.1507, 0.0173, 0.5717], ["Zn", 0.4321, 0.6258, 0.9221], ["Be", 0.7725, 0.1689, 0.7279], ["Be", 0.2547, 0.3447, 0.6884], ["O", 0.8818, 0.9323, 0.832], ["O", 0.9198, 0.17, 0.825], ["N", 0.2943, 0.7863, 0.7663], ["Zn", 0.2783, 0.6267, 0.7856], ["Zn", 0.554, 0.0272, 0.518], ["Zn", 0.1417, 0.0381, 0.715], ["Zn", 0.3223, 0.3606, 0.8235], ["Be", 0.5892, 0.0547, 0.6991], ["O", 0.7643, 0.782, 0.7856], ["O", 0.3997, 0.1032, 0.6168], ["O", 0.0228, 0.7874, 0.9549], ["Zn", 0.0375, 0.2761, 0.4572], ["N", 0.7721, 0.547, 0.682], ["Zn", 0.2622, 0.8239, 0.6571], ["N", 0.4054, 0.1104, 0.5182], ["Be", 0.4216, 0.0181, 0.6493], ["N", 0.5854, 0.4887, 0.7279], ["O", 0.7806, 0.7558, 0.4521], ["O", 0.415, 0.8861, 0.6419], ["N", 0.912, 0.8812, 0.7028], ["O", 0.7192, 0.51, 0.4967], ["Zn", 0.8268, 0.9387, 0.658], ["Be", 0.8033, 0.6444, 0.7946], ["N", 0.1061, 0.1436, 0.424], ["O", 0.3675, 0.5034, 0.9606], ["Zn", 0.1541, 0.0462, 0.9278], ["Be", 0.3592, 0.645, 0.4595], ["Zn", 0.3395, 0.7311, 0.7206], ["Be", 0.6778, 0.2196, 0.4843], ["Be", 0.6633, 0.0396, 0.7676], ["O", 0.5922, 0.9147, 0.7547], ["Zn", 0.0613, 0.2368, 0.8466], ["O", 0.8364, 0.9634, 0.9652], ["N", 0.9599, 0.9616, 0.4536], ["N", 0.4551, 0.2242, 0.947], ["Be", 0.6883, 0.5263, 0.9136], ["O", 0.4626, 0.0791, 0.6858], ["Zn", 0.9223, 0.6068, 0.6785], ["Be", 0.6636, 0.418, 0.5247], ["Zn", 0.0716, 0.5292, 0.4837], ["Zn", 0.8351, 0.0114, 0.4867], ["Be", 0.1143, 0.3655, 0.6209], ["Zn", 0.9553, 0.0307, 0.791], ["Zn", 0.8384, 0.4807, 0.8379], ["Zn", 0.2949, 0.8313, 0.8611], ["O", 0.385, 0.4913, 0.7924], ["O", 0.8052, 0.5126, 0.8896], ["O", 0.5553, 0.7111, 0.5233], ["Zn", 0.1959, 0.5718, 0.6775], ["Zn", 0.7578, 0.9318, 0.8848], ["O", 0.4168, 0.9885, 0.438], ["O", 0.1384, 0.5886, 0.5666], ["Zn", 0.789, 0.1675, 0.6424], ["O", 0.2162, 0.209, 0.7093], ["Zn", 0.5293, 0.9883, 0.8448], ["Zn", 0.8704, 0.2734, 0.7875], ["Zn", 0.3019, 0.4, 0.4628], ["O", 0.8913, 0.6871, 0.8313], ["O", 0.1522, 0.6249, 0.9802], ["Zn", 0.5343, 0.5689, 0.5761], ["Be", 0.628, 0.7817, 0.5571], ["Zn", 0.5015, 0.1986, 0.805], ["Be", 0.4015, 0.0871, 0.9363], ["O", 0.4006, 0.5232, 0.4424], ["O", 0.4057, 0.2476, 0.8498], ["Zn", 0.38, 0.1372, 0.4666], ["Zn", 0.0714, 0.675, 0.8319], ["Zn", 0.7162, 0.4133, 0.6601], ["Be", 0.1015, 0.4667, 0.8899], ["Be", 0.8688, 0.0114, 0.7183], ["O", 0.7819, 0.3027, 0.7446], ["O", 0.2872, 0.437, 0.7228], ["N", 0.3548, 0.9534, 0.8285], ["N", 0.1121, 0.0494, 0.7689], ["O", 0.812, 0.0498, 0.7571], ["O", 0.1953, 0.2958, 0.5912], ["O", 0.3648, 0.8443, 0.5457], ["Be", 0.6188, 0.3527, 0.5949], ["Zn", 0.4554, 0.8859, 0.5889], ["O", 0.7468, 0.278, 0.4495], ["Zn", 0.0502, 0.6183, 0.7482], ["O", 0.2193, 0.7428, 0.6132], ["Zn", 0.5973, 0.1385, 0.9155], ["Zn", 0.2461, 0.1284, 0.598], ["Zn", 0.6352, 0.6602, 0.4779], ["O", 0.7351, 0.4601, 0.9513], ["Zn", 0.1353, 0.8526, 0.5836], ["N", 0.8497, 0.0362, 0.6136]]}, "definitions": "The barrier for holes is the channel's valence edge less the insulator's, and that for electrons is the insulator's conduction edge less the channel's. By our own rule, the glass's valence edge passes over one filled level for every 20 anions, which in oxides usually puts it 0.2 to 0.7 eV under the highest, and with nitrogen can put it further. Its conduction edge passes over up to as many empty levels that are spread over fewer than ten atoms.", "notes_on_the_results": {"why_null": "Most of this design's stacks have no gap, so charge can cross their interfaces and pin the line-up. The mean barriers are left null, as are those of each stack with no gap."}, "run_times": ["r²SCAN and HSE06 on the channel's crystal in our DFT code (8 atoms): 44 s on 16 vCPUs (Intel Xeon).", "melt, quench and vibrations of the glass with PET-MAD, 6 runs (155 atoms): 3,499 to 4,395 s each on 4 vCPUs (AMD EPYC, Intel Xeon).", "r²SCAN relaxation of the glass in our DFT code, 6 runs (155 atoms): 260 to 1,601 s each on 16 vCPUs (AMD EPYC, Intel Xeon).", "levels of the glass in our DFT code, once with HSE06 and twice with dielectric-dependent PBE0, 6 runs (155 atoms): 581 to 1,586 s each on 16 vCPUs (AMD EPYC, Intel Xeon).", "melt and quench of the insulator on the channel with PET-MAD, 10 runs (289 atoms): 755 to 1,729 s each on 16 vCPUs (AMD EPYC, Intel Xeon).", "r²SCAN relaxation of the stack in our DFT code, 10 runs (289 atoms): 362 to 996 s each on 16 vCPUs (AMD EPYC, Intel Xeon)."]}